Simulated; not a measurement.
{"material": "amorphous SiO₂/largely crystalline HfO₂ with an oxide layer of 75% Ge and 25% Dy", "family": "dipole layers between amorphous silica and largely crystalline hafnia", "design": {"dopant": "Dy", "codopant": "Ge", "share": 75}, "added_cations_1e14_per_cm2": {"Dy": 1.81, "Ge": 5.44}, "method": "Learned potentials made this structure. NEP89 quenched the two films, and PET-MAD relaxed them, and then, with every mass set to 25 u, melted the middle of the stack at 5000 K, held it at 3200 K for 4.5 ps, cooled it to 1400 K in 9 ps and then to 100 K, and relaxed it. r²SCAN in our DFT code at 500 eV (PAW, Γ point, dipole correction) then relaxed it for up to 12 steps, towards 0.12 eV/Å. Atoms tagged 0 stayed where the potentials put them, and those tagged 2 moved as one body. The undoped stacks' and crystalline oxides' values were calculated beforehand in our DFT code, with the same PAW files. A threshold shift is the vacuum step of a blank, which is the same stack with a layer of HfO₂, less this stack's. The learned potential is poor for open 4f shells, so it melted Y in place of Dy, and only the DFT relaxation tells the two apart. There Dy is trivalent, with its 4f electrons held in the core, so their levels are left out of the gap.", "check_against_measurements": "This method missed its check: for six elements, differences between mean shifts were 0.32 V off, where 0.25 was allowed and predicting no change gives 0.44. That supports a large change's direction, and not its size. The other quantities are unchecked. Measured with Dy alone, in other stacks: about −0.25 V from a 1 nm cap, of which an unknown share reached the interface (Van Elshocht et al., Journal of Vacuum Science and Technology B 27, 209, 2009). No measured shift was compared for Ge.", "limits": "There is no silicon channel, gate metal or fixed charge, and the layer was put at the interface by hand. The potentials have no explicit long-range electrostatics. PET-MAD's energies favour large dipoles more than r²SCAN's do, so it probably exaggerates differences between layers. The slab's free faces can set its gap. The melt's height is fixed by an assumed volume for each oxide, which the added thickness mostly repeats.", "note": "This is one small glass. Its step scatters from glass to glass by 0.6 to 1.2 V, depending on the layer, so only the mean of many is a prediction. A state's shares are as our DFT code divides it among the atoms, and another division would give other shares.", "caution": "Some of these results are doubtful; see the notes after them.", "zero_of_the_shifts": "The blank only adds HfO₂ to HfO₂, which should shift nothing, yet its vacuum step lies 0.26 ± 0.05 V from that of the stack with no layer, for an unknown cause. So the zero of these shifts is unsure by about that much, and those from the blank were mostly more negative than the measured ones. This layer's mean shift is negative from the blank and positive from the stack with no layer, so the calculation doesn't show which way it moves a threshold.", "threshold_shift_of_all_cells_V": {"mean": -0.14, "standard_error": 0.072, "cells": 127, "mean_from_the_stack_with_no_layer": 0.128}, "r2SCAN": {"vacuum_step_hafnia_less_silica_eV": 0.267, "slab_gap_eV": 2.936, "highest_filled_state_shares": {"Si": 0.0, "O": 0.95, "Hf": 0.05, "Ge": 0.0, "Dy": 0.0}, "lowest_empty_state_shares": {"Si": 0.07, "O": 0.62, "Hf": 0.04, "Ge": 0.23, "Dy": 0.03}, "threshold_shift_V": -2.062, "largest_force_left_eV_per_angstrom": 0.042, "dopants": {"Dy": {"effective_coordination_number": 4.59, "oxygen_bond_angstrom": 2.245, "share_of_its_oxygens_on_Si": 0.3, "share_of_its_oxygens_on_Hf": 0.6}, "Ge": {"effective_coordination_number": 3.98, "oxygen_bond_angstrom": 1.764, "share_of_its_oxygens_on_Si": 0.15, "share_of_its_oxygens_on_Hf": 0.65}}, "Si_O_Si_bridges": 45, "oxygens_on_one_Si": 6, "O_O_bonds": 0}, "structure_from_the_learned_potentials": {"cell_angstrom": [10.5, 10.5, 29.0], "elements": "Si O O Si O O Si O O O O O O O O O O O Si Si O Si O O O O Si Si O O Si O O Si Si O Si O Si Si O O O O Si Si O O O O O O O Si Si O O O Si Si Si O O Si O O O Si O O O Si O O O O Hf O O O O Hf O O O O Hf O O O O O O Hf O Hf O O Hf O O O O Hf Hf Hf Hf Hf O Hf Hf Hf Hf O Hf Hf Hf O Hf O O O O Hf O Hf O O O O O O O O O O Hf O O Hf O Hf O O O O O Ge O O O O Dy Ge O Ge O O Ge Ge O O Dy Ge O O O", "tags": "00100110100011011001000010011011101100100111100001101101110010010111010111121121111211222212122221221222112121112122112211122111221212221122211211111111111111111111111", "positions_angstrom": [[9.808, 4.388, 5.986], [6.827, 3.411, 7.78], [9.717, 6.492, 11.921], [0.954, 9.727, 6.434], [6.502, 7.398, 5.438], [4.986, 6.938, 9.875], [3.055, 4.55, 9.234], [2.878, 5.903, 8.342], [8.644, 7.546, 9.759], [0.759, 0.532, 5.448], [5.803, 4.938, 5.99], [9.678, 7.114, 7.442], [8.047, 6.587, 14.005], [5.899, 6.172, 12.23], [9.866, 4.404, 7.601], [3.017, 8.366, 9.131], [7.297, 0.76, 11.753], [4.779, 7.23, 7.275], [6.358, 0.833, 6.422], [7.927, 10.094, 10.759], [8.28, 4.0, 5.592], [10.03, 7.358, 5.878], [0.396, 3.266, 5.494], [7.738, 0.859, 7.32], [6.244, 4.672, 10.064], [0.888, 8.255, 5.752], [6.811, 3.658, 6.184], [9.718, 7.798, 10.945], [2.019, 10.094, 10.917], [4.859, 0.7, 7.138], [10.431, 3.902, 9.041], [3.162, 7.926, 11.724], [5.686, 2.442, 12.873], [3.263, 0.778, 7.572], [5.836, 3.449, 9.067], [3.699, 4.905, 10.743], [3.914, 7.117, 8.618], [10.159, 9.804, 7.456], [5.87, 1.524, 11.551], [6.037, 6.415, 6.633], [4.265, 3.652, 8.599], [0.16, 3.888, 12.105], [5.949, 2.178, 10.065], [1.562, 3.99, 9.17], [5.187, 5.626, 10.806], [0.844, 1.93, 6.299], [7.196, 6.24, 7.792], [6.655, 10.052, 5.441], [10.175, 5.834, 5.312], [2.086, 2.135, 11.297], [9.576, 4.934, 9.966], [2.39, 1.992, 6.862], [0.726, 7.954, 10.426], [2.96, 0.891, 10.73], [7.415, 8.677, 5.835], [9.145, 9.233, 11.595], [10.248, 2.525, 9.935], [3.24, 1.039, 9.155], [9.21, 0.554, 7.968], [8.287, 7.394, 8.21], [0.453, 2.396, 11.42], [6.299, 2.237, 5.577], [8.869, 8.301, 5.191], [2.24, 8.513, 10.57], [10.222, 1.77, 7.498], [10.246, 1.241, 12.251], [6.651, 9.154, 10.616], [7.135, 5.476, 13.238], [7.6, 8.695, 7.477], [8.775, 0.208, 9.505], [2.43, 9.941, 7.102], [9.505, 4.918, 11.574], [0.831, 5.718, 18.302], [6.099, 5.562, 19.98], [1.362, 2.594, 14.606], [6.136, 9.029, 23.798], [4.385, 6.922, 19.647], [2.459, 0.294, 20.0], [2.637, 9.032, 23.8], [1.37, 8.29, 17.852], [9.393, 5.389, 20.106], [9.943, 4.181, 18.634], [6.338, 0.14, 20.15], [4.382, 6.626, 21.796], [9.701, 7.907, 19.571], [6.344, 4.597, 14.337], [4.38, 2.628, 23.372], [9.634, 6.59, 23.757], [0.884, 9.351, 21.987], [2.634, 3.777, 23.809], [10.145, 2.561, 16.802], [6.131, 1.335, 23.743], [1.877, 4.644, 16.306], [2.634, 10.466, 22.266], [0.876, 1.38, 21.787], [6.136, 10.466, 22.27], [4.38, 1.376, 21.786], [10.283, 8.228, 13.655], [9.635, 10.47, 22.273], [9.636, 9.034, 23.804], [0.852, 0.378, 17.907], [4.385, 9.349, 21.981], [7.884, 1.379, 21.79], [4.386, 7.882, 23.376], [0.712, 1.351, 19.707], [7.719, 6.771, 19.706], [0.881, 2.628, 23.377], [0.997, 1.124, 15.986], [6.129, 3.777, 23.799], [2.716, 4.426, 18.338], [7.901, 1.279, 19.59], [10.489, 10.125, 13.401], [7.887, 7.882, 23.377], [2.734, 7.911, 15.273], [6.132, 5.217, 22.276], [2.633, 5.218, 22.282], [1.751, 6.773, 16.499], [10.136, 7.192, 16.149], [0.885, 7.884, 23.382], [9.632, 1.338, 23.747], [1.264, 3.15, 18.918], [4.825, 0.357, 17.872], [4.067, 3.084, 18.146], [9.634, 5.22, 22.283], [7.887, 6.628, 21.795], [0.998, 7.112, 19.759], [9.644, 0.14, 20.142], [8.431, 4.48, 17.345], [7.885, 4.102, 21.99], [7.888, 9.351, 21.984], [2.772, 5.436, 20.134], [2.634, 6.589, 23.753], [7.585, 7.853, 17.985], [2.63, 1.335, 23.738], [0.883, 4.104, 21.995], [6.137, 6.587, 23.747], [6.254, 9.384, 18.571], [9.435, 2.622, 19.72], [4.379, 4.1, 21.984], [7.882, 2.631, 23.377], [9.631, 3.779, 23.809], [2.873, 9.707, 18.37], [6.803, 2.39, 18.279], [0.88, 6.631, 21.799], [7.746, 2.314, 15.103], [8.064, 4.57, 12.248], [2.75, 10.469, 16.292], [6.171, 2.848, 14.52], [7.96, 10.454, 18.039], [3.421, 6.223, 17.762], [10.025, 0.058, 15.282], [6.138, 8.05, 20.097], [9.558, 8.974, 17.677], [8.771, 3.366, 16.048], [0.953, 5.903, 14.255], [9.811, 6.768, 14.464], [4.45, 0.615, 11.456], [5.091, 2.314, 15.753], [3.158, 9.527, 14.809], [0.897, 4.224, 14.882], [9.606, 4.402, 14.86], [1.859, 10.385, 13.915], [5.117, 8.635, 12.078], [5.282, 2.021, 17.542], [4.475, 8.461, 18.194], [2.715, 8.142, 19.973], [4.658, 9.525, 13.972]]}, "structure_after_r2SCAN": {"cell_angstrom": [10.5, 10.5, 29.0], "elements": "Si O O Si O O Si O O O O O O O O O O O Si Si O Si O O O O Si Si O O Si O O Si Si O Si O Si Si O O O O Si Si O O O O O O O Si Si O O O Si Si Si O O Si O O O Si O O O Si O O O O Hf O O O O Hf O O O O Hf O O O O O O Hf O Hf O O Hf O O O O Hf Hf Hf Hf Hf O Hf Hf Hf Hf O Hf Hf Hf O Hf O O O O Hf O Hf O O O O O O O O O O Hf O O Hf O Hf O O O O O Ge O O O O Dy Ge O Ge O O Ge Ge O O Dy Ge O O O", "tags": "00100110100011011001000010011011101100100111100001101101110010010111010111121121111211222212122221221222112121112122112211122111221212221122211211111111111111111111111", "positions_angstrom": [[9.808, 4.388, 5.986], [6.827, 3.411, 7.78], [9.675, 6.428, 11.876], [0.954, 9.727, 6.434], [6.502, 7.398, 5.438], [4.983, 6.936, 9.849], [3.045, 4.55, 9.229], [2.878, 5.903, 8.342], [8.648, 7.526, 9.755], [0.759, 0.532, 5.448], [5.803, 4.938, 5.99], [9.678, 7.114, 7.442], [7.991, 6.699, 13.867], [5.854, 6.227, 12.177], [9.866, 4.404, 7.601], [2.988, 8.352, 9.106], [7.221, 0.725, 11.739], [4.779, 7.23, 7.275], [6.358, 0.833, 6.422], [7.871, 10.09, 10.714], [8.28, 4.0, 5.592], [10.03, 7.358, 5.878], [0.396, 3.266, 5.494], [7.738, 0.859, 7.32], [6.216, 4.66, 10.067], [0.888, 8.255, 5.752], [6.811, 3.658, 6.184], [9.696, 7.789, 10.976], [1.954, 10.106, 10.826], [4.859, 0.7, 7.138], [10.415, 3.895, 9.038], [3.172, 7.986, 11.692], [5.636, 2.544, 12.734], [3.263, 0.778, 7.572], [5.832, 3.444, 9.061], [3.673, 4.919, 10.733], [3.914, 7.117, 8.618], [10.159, 9.804, 7.456], [5.824, 1.527, 11.499], [6.037, 6.415, 6.633], [4.265, 3.652, 8.599], [0.088, 3.865, 12.054], [5.951, 2.139, 10.0], [1.543, 4.012, 9.168], [5.16, 5.633, 10.786], [0.844, 1.93, 6.299], [7.196, 6.24, 7.792], [6.655, 10.052, 5.441], [10.175, 5.834, 5.312], [2.05, 2.139, 11.279], [9.468, 4.866, 9.933], [2.39, 1.992, 6.862], [0.706, 7.936, 10.444], [2.916, 0.893, 10.712], [7.415, 8.677, 5.835], [9.066, 9.228, 11.55], [10.256, 2.496, 9.883], [3.234, 1.058, 9.144], [9.21, 0.554, 7.968], [8.287, 7.394, 8.21], [0.416, 2.382, 11.387], [6.299, 2.237, 5.577], [8.869, 8.301, 5.191], [2.213, 8.52, 10.545], [10.222, 1.77, 7.498], [10.165, 1.227, 12.158], [6.595, 9.163, 10.515], [7.075, 5.555, 13.184], [7.6, 8.695, 7.477], [8.758, 0.222, 9.496], [2.43, 9.941, 7.102], [9.411, 4.87, 11.538], [0.725, 5.856, 18.074], [5.938, 5.726, 19.728], [1.301, 2.678, 14.401], [5.97, 9.205, 23.565], [4.259, 7.085, 19.434], [2.305, 0.462, 19.786], [2.472, 9.208, 23.567], [1.255, 8.422, 17.622], [9.248, 5.55, 19.87], [9.824, 4.343, 18.424], [6.19, 0.302, 19.897], [4.216, 6.802, 21.563], [9.568, 8.054, 19.315], [6.246, 4.709, 14.275], [4.214, 2.804, 23.139], [9.468, 6.766, 23.524], [0.718, 9.527, 21.754], [2.468, 3.953, 23.577], [10.049, 2.722, 16.555], [5.966, 1.511, 23.51], [1.855, 4.728, 16.141], [2.468, 10.642, 22.034], [0.71, 1.556, 21.554], [5.97, 10.642, 22.037], [4.214, 1.552, 21.554], [10.311, 8.2, 13.411], [9.469, 10.646, 22.04], [9.47, 9.21, 23.572], [0.708, 0.517, 17.705], [4.219, 9.525, 21.748], [7.718, 1.555, 21.558], [4.22, 8.058, 23.144], [0.557, 1.506, 19.501], [7.573, 6.921, 19.469], [0.716, 2.804, 23.144], [0.887, 1.248, 15.834], [5.963, 3.953, 23.567], [2.605, 4.554, 18.17], [7.766, 1.42, 19.365], [10.506, 10.108, 13.269], [7.721, 8.058, 23.144], [2.715, 8.039, 15.103], [5.966, 5.393, 22.043], [2.467, 5.394, 22.05], [1.706, 6.894, 16.313], [10.076, 7.299, 15.934], [0.719, 8.06, 23.149], [9.466, 1.514, 23.515], [1.131, 3.29, 18.692], [4.695, 0.501, 17.657], [3.96, 3.218, 17.966], [9.468, 5.396, 22.05], [7.722, 6.804, 21.562], [0.866, 7.265, 19.533], [9.49, 0.299, 19.908], [8.334, 4.676, 17.108], [7.719, 4.278, 21.757], [7.722, 9.527, 21.752], [2.604, 5.614, 19.921], [2.468, 6.765, 23.52], [7.451, 7.983, 17.736], [2.464, 1.511, 23.505], [0.717, 4.28, 21.762], [5.971, 6.763, 23.515], [6.124, 9.531, 18.33], [9.292, 2.776, 19.467], [4.214, 4.276, 21.752], [7.716, 2.807, 23.144], [9.466, 3.955, 23.576], [2.737, 9.844, 18.195], [6.712, 2.555, 18.021], [0.714, 6.807, 21.566], [7.711, 2.475, 14.872], [7.971, 4.575, 12.227], [2.641, 10.612, 16.102], [6.091, 2.954, 14.388], [7.833, 10.597, 17.799], [3.326, 6.349, 17.568], [10.011, 0.06, 15.118], [6.015, 8.211, 19.861], [9.415, 9.088, 17.42], [8.685, 3.56, 15.834], [0.997, 5.985, 14.087], [9.797, 6.766, 14.287], [4.403, 0.628, 11.421], [4.986, 2.401, 15.568], [3.142, 9.657, 14.674], [0.905, 4.318, 14.713], [9.594, 4.603, 14.674], [1.879, 10.424, 13.665], [5.128, 8.66, 12.073], [5.169, 2.156, 17.365], [4.338, 8.608, 17.974], [2.573, 8.314, 19.751], [4.686, 9.644, 13.909]]}, "notes_on_the_results": {"known_limit": "Where our DFT code holds a lanthanide's 4f shell in the core, it uses pslibrary's PAW files with an added f projector. That projector was set by agreement with VASP, so a repeat in VASP isn't wholly independent. "}, "run_times": ["melt and quench of 2 cells with the learned potential PET-MAD, 64 runs (167 atoms): 2,056 to 4,812 s each on 4 vCPUs (AMD EPYC, Intel Xeon).", "r²SCAN relaxation in our DFT code, 127 runs (167 atoms): 103 to 2,742 s each on 16 vCPUs (AMD EPYC, Intel Xeon).", "HSE06 single point in our DFT code, 4 runs (167 atoms): 572 to 2,752 s each on 16 vCPUs (AMD EPYC, Intel Xeon)."]}